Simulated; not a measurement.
{"formula": "SmPd2Al3", "space_group": "P6/mmm", "property": "relaxed structure and ground state", "method": {"name": "RPBE", "program": "our DFT code", "in_general": "The crystal is relaxed with density functional theory in our DFT code, a plane-wave PAW code, using RPBE, a GGA functional, with spin. DFT starts from a learned potential's guess (PET-MAD or PET-OMat) where that lies near the starting structure, and from the starting structure too where the guess goes far. A few collinear magnetic orders are tried wherever a moment survives, and the relaxation keeps the starting symmetry unless such an order lowers it. All this is at 0 K, for perfectly ordered crystals, without zero-point energy, spin–orbit coupling, a Hubbard U or long-range dispersion forces.", "caveats": ["Holding 4f in the core can leave false steps in formation energy against La and Lu, which keep it in the valence. We haven't measured them in RPBE. A frozen 4f shell overstates the lanthanides' contraction. In our r²SCAN tests against measured cells, insulators' volumes were typically 2% too large with Pr or Nd and 1 to 2% too small with Dy to Tm, against 0.5% too large with Y, La or Lu.", "Our PAW files hold the 4f electrons of Sm in the core, as those of a trivalent ion, so its 4f moments and levels are left out unless a method treats that shell by name."]}, "notes": ["Sm is calculated as trivalent, with its 4f electrons held in the core, so their moment and levels are left out. Its PAW file is pslibrary's, regenerated by Quantum ESPRESSO 7.5's atomic code with an added f projector that was set by agreement with VASP.", "Holding 4f in the core can leave false steps in formation energy against La and Lu, which keep it in the valence. We haven't measured them in RPBE. A frozen 4f shell overstates the lanthanides' contraction. In our r²SCAN tests against measured cells, insulators' volumes were typically 2% too large with Pr or Nd and 1 to 2% too small with Dy to Tm, against 0.5% too large with Y, La or Lu."], "structure": {"cell": {"a": 5.49, "c": 4.262}, "sites": [["Sm", "1a", 0, 0, 0], ["Pd", "2c", "1/3", "2/3", 0], ["Al", "3g", 0.5, 0, 0.5]], "relaxed_in": "RPBE", "starting_structure": "a measured one from the Crystallography Open Database", "before_relaxation": {"space_group": "P6/mmm", "cell": {"a": 5.413, "c": 4.2}, "sites": [["Sm", "1a", 0, 0, 0], ["Pd", "2c", "1/3", "2/3", 0], ["Al", "3g", 0.5, 0, 0.5]]}}, "values": {"volume_Å3_per_atom": 18.54, "density_g_per_cm3": 6.63, "formation_energy_eV_per_atom": -0.838, "band_gap_eV": 0.0, "magnetic_order_without_4f_moments": "none"}, "measured": ["Measured at an unlisted temperature: a = 5.413 Å and c = 4.200 Å (Physik (Berlin) 186, 661, 1993; COD 1522065). The relaxed volume is 4.4% larger."], "notes_on_the_results": {"notes": ["Relaxed SmPd₂Al₃: space group P6/mmm, 6 atoms in the primitive cell, 18.54 Å³ per atom, 6.63 g/cm³", "Neighbours: Sm has 6 Pd at 3.17 Å and 12 Al at 3.48 Å. Pd has 6 Al at 2.66 Å, 3 Sm at 3.17 Å and 3 Pd at 3.17 Å. Al has 4 Pd at 2.66 Å, 4 Al at 2.74 Å and 4 Sm at 3.48 Å [icosahedron].", "Formation energy: −0.838 eV per atom, from rhombohedral Sm (space group R-3m), fcc Pd (space group Fm-3m, ferromagnetic in RPBE, unlike the real metal) and fcc Al (space group Fm-3m).", "Magnetism: no moments. No lower state came from starting with parallel spins. Sm's 4f moment is left out, since its 4f electrons are held in the core.", "Band gap (RPBE): none, so it is a metal. The density of states at the Fermi level, averaged over about 0.1 eV, is 0.44 per eV per atom."]}, "run_times": {"this_calculation": ["The learned potential PET-OMat, first guess at the structure, which DFT may not use (6 atoms): 8 s on 4 vCPUs (AMD EPYC).", "Our DFT code, RPBE single point, 5 runs (6 atoms): from 3 s (392 k-points, light settings) to 8 s (392 k-points, spin-polarised, light settings) on 4 vCPUs (AMD EPYC), summing to 26 s.", "Our DFT code, RPBE relaxation, 2 runs (6 atoms): 13 s (441 k-points, 5 steps) and 16 s (972 k-points, 4 steps) on 4 vCPUs (AMD EPYC).", "Our DFT code, RPBE single point with band energies (6 atoms, 441 k-points, bands at 171 k-points): 8 s on 4 vCPUs (AMD EPYC).", "Together these used 4.7 vCPU-minutes."]}}